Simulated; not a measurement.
{"material": "Mo2CoB2", "space_group": "Immm (71)", "method": "Plane-wave PAW DFT in our DFT code, on a perfect, fully ordered crystal, which may really be disordered, or stable only at another pressure or temperature. The main method, r²SCAN, relaxed it at 0 K within its space group, and searched its primitive cell for a lower electronic or magnetic state. Its Fermi surface is in r²SCAN, PBEsol, LAK (the meta-GGA of Lebeda, Aschebrock and Kümmel), HSE06 and r²SCAN with spin–orbit coupling, all from that structure and any moments, with no further search. Spin–orbit coupling is left out unless it's named. The interpolated bands were cut into sheets at a row of energies, for a thermal mean at 295 K, and Chambers's formula was summed over the electrons' semiclassical orbits on them, without magnetic breakdown. Except in any section on phonons, the scattering isn't calculated. Every state is assumed to have either the same mean free path λ or the same relaxation time, whose size then cancels from the weak-field Hall coefficient. In r²SCAN, PBEsol, LAK and r²SCAN with spin–orbit coupling the sheets are the program's coarser ones, since the run with the usual ones failed. The Hall tensors for assumed scattering in r²SCAN, PBEsol, LAK and r²SCAN with spin–orbit coupling, at 295 K, and any bands' parts of them, come instead from further runs, in which our own code summed the weak-field limit of Chambers's formula over the sheets' triangles, with no orbits. Those sheets were cut at the usual accuracy, though in PBEsol, LAK and r²SCAN with spin–orbit coupling without the program's optional refinement.", "definitions": "The Hall tensor R is that of E = (R B) × J, and is negative for electrons. Its mean is a third of its trace. The Hall density is 1/|eR|, from that mean, and counts the carriers only for a single round pocket. ρλ is the resistivity times an equal path, and its mean is that of the mean conductivity. The Hall mobility is the size of the mean R over the mean resistivity, so in an anisotropic metal it mixes directions. It's left out where the anisotropy is extreme, or puts it above the mobility for every choice of axes. The ballistic conductance is per area of the named plane. x lies along a, y in the plane of a and b, and z at right angles to both.", "tests": "Our tests, as shares of a Hall tensor's largest component (or of 0.5e-10 m³/C, if that is more), for assumed scattering: in the main method, finer meshes and sheets moved about 4,000 metals' tensors at 0 K by a median 0.3%, about one in 100 by over 10%, and the worst by 56%. Our own sum over the triangles stands in for the orbits where the usual sheets failed, where ρλ differs over tenfold between directions, or where the tensors at 0 and 295 K lie very far apart. In PBEsol, VASP with BoltzTraP2 repeated 131 cells of up to 8 atoms within a median 2.5% for equal paths and 5% for equal times, though a tenth were over about 20% off, and the worst 73%. The finer settings moved the mean transverse magnetoresistance at 100 T nm by a median 0.3% of itself and up to 20%, where it's over 0.001%. HSE06's k-mesh is twice as coarse as the others', and neither it nor the phonons' meshes were tested.", "lab_check": "Our Hall coefficients missed their lab check, which was fixed beforehand for equal paths. In 15 nonmagnetic compounds at room temperature, two of them silicides and none an aluminide, the main method's differed from the measured ones by a median 59%, with one sign wrong, and 5 of 14 elements' signs were wrong too. For equal times the compounds' differed by 57%, with no sign wrong. With the phonons' own scattering they differed by 39%, with no sign wrong, in the 14 that gave a value. Most of the measurements are of films or were read off figures, and three doubtful ones were left out. Other studies of three of our worst misses, which we looked for only afterwards, differ from those used by up to tenfold and lie nearer to ours, so these figures may overstate our errors up to twofold.", "doubts": ["Some of these results are doubtful; see the notes after them."], "with_the_phonons'_scattering": {"method": "The linearised Boltzmann equation was solved at 295 K, at each functional's own 0 K lattice and without spin–orbit coupling, with harmonic phonons and their couplings from density-functional perturbation theory. It leaves out thermal expansion, anharmonicity, defects and all other scattering. The mean free path is ρλ over the resistivity, averaged over three axes.", "by_method": {"r²SCAN": {"Hall_coefficient_1e-10_m3_C": {"field along a": 0.484, "field along b": -1.78, "field along c": 2.18, "mean": 0.294}, "resistivity_uohm_cm": {"along a": 20.3, "along b": 15.9, "along c": 26.9, "mean": 20.1}, "mean_free_path_nm": 5.2, "Hall_mobility_cm2_V_s": 1.5, "cell_lengths_A": [3.154, 4.538, 7.078]}}, "the_resistivity's_lab_check": "This method missed its lab check. At room temperature the main method differed from the measured phonon-limited resistivities of 10 compounds by a factor of 1.6 on average (7 too low). Studies of one compound can differ by 70%. It differed from 16 less certain values, most of which include defects' resistance, by a factor of 1.9 on average (15 too low)."}, "Hall_coefficient_at_295_K_for_assumed_scattering_1e-10_m3_C": {"r²SCAN": {"equal_mean_free_paths": {"field along a": 0.488, "field along b": -0.435, "field along c": 1.92, "mean": 0.658}, "equal_relaxation_times": {"field along a": 0.407, "field along b": -1.2, "field along c": 1.86, "mean": 0.356}}, "PBEsol": {"equal_mean_free_paths": {"field along a": 0.092, "field along b": -0.715, "field along c": 1.77, "mean": 0.381}, "equal_relaxation_times": {"field along a": 0.313, "field along b": -1.43, "field along c": 1.82, "mean": 0.234}}, "LAK": {"equal_mean_free_paths": {"field along a": 0.587, "field along b": -0.209, "field along c": 1.81, "mean": 0.731}, "equal_relaxation_times": {"field along a": 0.505, "field along b": -0.999, "field along c": 1.74, "mean": 0.414}}, "HSE06": {"equal_mean_free_paths": {"field along a": 0.988, "field along b": 0.989, "field along c": 2.49, "mean": 1.49}, "equal_relaxation_times": {"field along a": 0.66, "field along b": -1.14, "field along c": 2.54, "mean": 0.689}}, "r²SCAN with spin–orbit coupling": {"equal_mean_free_paths": {"field along a": 0.673, "field along b": -0.449, "field along c": 1.85, "mean": 0.693}, "equal_relaxation_times": {"field along a": 0.565, "field along b": -1.44, "field along c": 1.45, "mean": 0.189}}}, "its_mean_for_equal_paths": {"sign": "All 5 methods with a value have it positive, though they share that assumption.", "range_across_methods_1e-10_m3_C": 1.11, "as_percent_of_their_mean_size": 140.0}, "from_that_mean": {"r²SCAN": {"sign": "as of holes", "Hall_density_1e22_per_cm3": 9.49, "Hall_density_per_atom": 0.961, "Hall_mobility_for_each_nm_of_path_cm2_V_s": 0.627}, "PBEsol": {"sign": "as of holes", "Hall_density_1e22_per_cm3": 16.4, "Hall_density_per_atom": 1.66, "Hall_mobility_for_each_nm_of_path_cm2_V_s": 0.356}, "LAK": {"sign": "as of holes", "Hall_density_1e22_per_cm3": 8.54, "Hall_density_per_atom": 0.865, "Hall_mobility_for_each_nm_of_path_cm2_V_s": 0.713}, "HSE06": {"sign": "as of holes", "Hall_density_1e22_per_cm3": 4.19, "Hall_density_per_atom": 0.425, "Hall_mobility_for_each_nm_of_path_cm2_V_s": 1.44}, "r²SCAN with spin–orbit coupling": {"sign": "as of holes", "Hall_density_1e22_per_cm3": 9.01, "Hall_density_per_atom": 0.913, "Hall_mobility_for_each_nm_of_path_cm2_V_s": 0.65}}, "by_band_in_r²SCAN_for_equal_paths": {"about": "The bands near the Fermi level, upwards in energy, but for those with next to no part. Two that a screw axis sticks together on a face of the zone count as one.", "bands": [{"percent_of_the_conductivity": 9.3, "part_of_the_mean_Hall_coefficient_1e-10_m3_C": 0.998}, {"percent_of_the_conductivity": 90.1, "part_of_the_mean_Hall_coefficient_1e-10_m3_C": -0.154}, {"percent_of_the_conductivity": 0.6, "part_of_the_mean_Hall_coefficient_1e-10_m3_C": -0.186}]}, "magnetoresistance": {"about": "The rise of the resistivity in a field, in % and to no finer than 0.001, for equal paths. It depends only on the field times the path. A mean is over fields and currents along x, y and z. These values have no lab check.", "transverse_mean": {"r²SCAN": {"100 T nm": 1.5, "1000 T nm": 37.0}, "PBEsol": {"100 T nm": 1.5, "1000 T nm": 36.0}, "LAK": {"100 T nm": 1.4, "1000 T nm": 37.0}, "HSE06": {"100 T nm": 1.4, "1000 T nm": 40.0}, "r²SCAN with spin–orbit coupling": {"100 T nm": 1.3, "1000 T nm": 36.0}}, "longitudinal_mean": {"r²SCAN": {"100 T nm": 0.63, "1000 T nm": 17.0}, "PBEsol": {"100 T nm": 0.64, "1000 T nm": 17.0}, "LAK": {"100 T nm": 0.64, "1000 T nm": 17.0}, "HSE06": {"100 T nm": 0.68, "1000 T nm": 19.0}, "r²SCAN with spin–orbit coupling": {"100 T nm": 0.57, "1000 T nm": 17.0}}, "in_r²SCAN_at_100_T_nm": {"field along x": {"current along x": 0.52, "current along y": 1.5, "current along z": 0.99}, "field along y": {"current along x": 1.1, "current along y": 0.5, "current along z": 1.2}, "field along z": {"current along x": 2.2, "current along y": 1.8, "current along z": 0.87}}}, "Fermi_surface": {"r²SCAN": {"rho_lambda_1e-16_ohm_m2": {"along a": 10.3, "along b": 8.54, "along c": 13.9, "mean": 10.5}, "mean_speed_1e5_m_s": 3.84, "ballistic_conductance_1e15_S_m2": {"(001)": 0.583, "(100)": 0.724, "(010)": 0.816, "(110)": 0.748, "(101)": 0.706, "(011)": 0.76, "(111)": 0.731}}, "PBEsol": {"rho_lambda_1e-16_ohm_m2": {"along a": 10.5, "along b": 8.87, "along c": 14.0, "mean": 10.7}, "mean_speed_1e5_m_s": 3.7, "ballistic_conductance_1e15_S_m2": {"(001)": 0.578, "(100)": 0.71, "(010)": 0.787, "(110)": 0.731, "(101)": 0.693, "(011)": 0.739, "(111)": 0.715}}, "LAK": {"rho_lambda_1e-16_ohm_m2": {"along a": 10.1, "along b": 8.26, "along c": 13.8, "mean": 10.3}, "mean_speed_1e5_m_s": 3.85, "ballistic_conductance_1e15_S_m2": {"(001)": 0.589, "(100)": 0.739, "(010)": 0.843, "(110)": 0.765, "(101)": 0.721, "(011)": 0.78, "(111)": 0.747}}, "HSE06": {"rho_lambda_1e-16_ohm_m2": {"along a": 11.2, "along b": 7.47, "along c": 14.8, "mean": 10.3}, "mean_speed_1e5_m_s": 4.71, "ballistic_conductance_1e15_S_m2": {"(001)": 0.562, "(100)": 0.692, "(010)": 0.902, "(110)": 0.749, "(101)": 0.681, "(011)": 0.814, "(111)": 0.731}}, "r²SCAN with spin–orbit coupling": {"rho_lambda_1e-16_ohm_m2": {"along a": 10.5, "along b": 8.71, "along c": 14.0, "mean": 10.7}, "mean_speed_1e5_m_s": 3.78, "ballistic_conductance_1e15_S_m2": {"(001)": 0.579, "(100)": 0.711, "(010)": 0.801, "(110)": 0.735, "(101)": 0.695, "(011)": 0.748, "(111)": 0.719}}}, "at_0_K": {"Hall_coefficient_1e-10_m3_C": {"r²SCAN": {"equal_mean_free_paths": {"field along a": 0.627, "field along b": -0.818, "field along c": 2.13, "mean": 0.647}, "equal_relaxation_times": {"field along a": 0.532, "field along b": -1.26, "field along c": 2.09, "mean": 0.455}}}, "largest_change_of_a_component_with_finer_meshes_and_sheets_in_r²SCAN": {"equal_mean_free_paths": {"1e-10_m3_C": 0.008, "percent_of_the_largest_component": 0.4}, "equal_relaxation_times": {"1e-10_m3_C": 0.004, "percent_of_the_largest_component": 0.2}}}, "copper_calculated_likewise": {"Hall_coefficient_at_295_K_1e-10_m3_C": {"with_the_phonons'_scattering": {"r²SCAN": -0.399, "PBEsol": -0.389, "RPBE": -0.477}, "equal_mean_free_paths": {"r²SCAN": -0.357, "PBEsol": -0.358, "LAK": -0.35, "HSE06": -0.375}, "equal_relaxation_times": {"r²SCAN": -0.452, "PBEsol": -0.453, "LAK": -0.444, "HSE06": -0.472}}, "transverse_magnetoresistance_at_100_T_nm_percent": {"r²SCAN": 0.027, "PBEsol": 0.027, "LAK": 0.027, "HSE06": 0.028}}, "structure_in_r²SCAN": {"conventional_cell": {"lengths_A": [3.1543, 4.5376, 7.0783], "angles_deg": [90.0, 90.0, 90.0]}, "primitive_vectors_A": [[-1.5772, 2.2688, 3.5391], [1.5772, -2.2688, 3.5391], [1.5772, 2.2688, -3.5391]], "fractional_sites": [["Mo", 0.2993, 0.2993, 0.0], ["Mo", 0.7007, 0.7007, 0.0], ["Co", 0.0, 0.5, 0.5], ["B", 0.2944, 0.0, 0.2944], ["B", 0.7056, 0.0, 0.7056]]}, "notes_on_the_results": {"doubts": ["In HSE06 the program warned of a possible lower state, with a gap or unpaired spins, though true metals can get that warning too. None was searched for."]}, "run_times": ["r²SCAN relaxation of the crystal, with a search for lower electronic states, in our DFT code (5 atoms): 712 s on 32 vCPUs (Intel Xeon).", "r²SCAN Fermi sheets at 295 K, with their orbits in a magnetic field, in our DFT code, in which at least one calculation stopped for want of memory: 125 s on 16 vCPUs (Intel Xeon).", "r²SCAN Fermi sheets at 295 K, with their orbits in a magnetic field, in our DFT code (5 atoms): 93 s on 16 vCPUs (Intel Xeon).", "r²SCAN Fermi sheets at 0 K, with their orbits in a magnetic field, in our DFT code, 2 runs (5 atoms): 59 to 87 s each on 16 vCPUs (AMD EPYC, AMD EPYC 9755).", "PBEsol Fermi sheets at 295 K, with their orbits in a magnetic field, in our DFT code, in which at least one calculation stopped for want of memory: 76 s on 16 vCPUs (AMD EPYC).", "PBEsol Fermi sheets at 295 K, with their orbits in a magnetic field, in our DFT code (5 atoms): 52 s on 16 vCPUs (Intel Xeon).", "LAK Fermi sheets at 295 K, with their orbits in a magnetic field, in our DFT code, in which at least one calculation stopped for want of memory: 203 s on 16 vCPUs (Intel Xeon).", "LAK Fermi sheets at 295 K, with their orbits in a magnetic field, in our DFT code (5 atoms): 40 s on 16 vCPUs (AMD EPYC 9R45).", "HSE06 Fermi sheets at 295 K, with their orbits in a magnetic field, in our DFT code (5 atoms): 257 s on 16 vCPUs (AMD EPYC).", "r²SCAN with spin–orbit coupling Fermi sheets at 295 K, with their orbits in a magnetic field, in our DFT code, in which at least one calculation stopped for want of memory: 194 s on 16 vCPUs (Intel Xeon).", "r²SCAN with spin–orbit coupling Fermi sheets at 295 K, with their orbits in a magnetic field, in our DFT code (5 atoms): 107 s on 16 vCPUs (AMD EPYC).", "r²SCAN phonons and their Hall coefficient, in our DFT code (5 atoms): 3,267 s on 32 vCPUs (AMD EPYC).", "r²SCAN Fermi sheets at 295 K, for the sum over their triangles, in our DFT code (5 atoms): 535 s on 16 vCPUs (Intel Xeon).", "PBEsol Fermi sheets at 295 K, for the sum over their triangles, in our DFT code (5 atoms): 39 s on 16 vCPUs (AMD EPYC).", "LAK Fermi sheets at 295 K, for the sum over their triangles, in our DFT code (5 atoms): 126 s on 16 vCPUs (AMD EPYC).", "r²SCAN with spin–orbit coupling Fermi sheets at 295 K, for the sum over their triangles, in our DFT code (5 atoms): 111 s on 16 vCPUs (AMD EPYC)."]}